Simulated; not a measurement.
{"formula": "MnCr2TeO8", "space_group": "Cmmm", "property": "electronic permittivity and Born charges", "method": {"name": "HSE06 perturbation theory, with the ions held, on the structure from r²SCAN+U (U = 1.7 eV on Mn and 1 eV on Cr), in its magnetic order", "program": "dft", "known_error": "In our tests of HSE06 on 15 magnetic insulators, beside four in which it gave no value or didn't finish, the electronic permittivity was typically 6% from the measured one, and no crystal's mean error was much over 10%, except in two compounds of Eu, whose values were 20 and 51% too high."}, "notes": ["The indices and the reflectance, at normal incidence, hold well below the gap and above the vibrations, and the polarisability is by Clausius and Mossotti's relation. A single permittivity is a mean over directions, and the single index and the reflectance follow from the mean electronic permittivity. The principal indices are listed lowest first, and the birefringence is their spread.", "Tensors have x along a and y in the plane of a and b, and a Born tensor is that of the atom at its site's listed position, with a row for each direction of the field. An element's sites are numbered in the structure's order.", "The structure's stability wasn't tested in HSE06.", "The values leave out spin–orbit coupling.", "The remaining notes are on the crystal's structure and ground state.", "In our tests on oxides, the gap in r²SCAN with a U missed measured ones by 0.5 eV on average, and was about as often too wide as too narrow.", "r²SCAN+U can choose the wrong magnetic order, or give one to a crystal that really has none."], "caution": "Some of these results are doubtful; see the notes after them.", "values": {"electronic_permittivity": 5.61, "refractive_index": 2.37, "principal_refractive_indices": [2.172, 2.451, 2.469], "birefringence": 0.297, "reflectance_below_the_gap": 0.165, "electronic_polarisability_Å3_per_formula_unit": 17.6, "electronic_permittivity_tensor": [[6.1, 0, 0], [0, 4.72, 0], [0, 0, 6.01]], "born_charges_e": [{"site": "Mn", "mean": 4.73, "tensor": [[6.43, 0, 0], [0, 2.81, 0], [0, 0, 4.96]]}, {"site": "Cr", "mean": 3.53, "tensor": [[3.44, 0, 0], [0, 3.71, 0], [0, 0, 3.44]]}, {"site": "Te", "mean": 5.79, "tensor": [[6.07, 0, 0], [0, 3.86, 0], [0, 0, 7.44]]}, {"site": "O1", "mean": -2.42, "tensor": [[-4.5, 0, 0], [0, -0.87, 0], [0, 0, -1.89]]}, {"site": "O2", "mean": -2.24, "tensor": [[-3.03, 0, 0], [0, -1.12, 0], [0, 0, -2.57]]}, {"site": "O3", "mean": -2.07, "tensor": [[-1.08, 0, 0], [0, -2.52, -0.17], [0, -0.32, -2.59]]}]}, "structure": {"cell": {"a": 6.288, "b": 6.47, "c": 5.986}, "sites": [["Mn", "2a", 0, 0, 0], ["Cr", "4l", 0, 0.5, 0.2406], ["Te", "2d", 0, 0, 0.5], ["O", "4g", 0.2971, 0, 0], ["O", "4h", 0.302, 0, 0.5], ["O", "8n", 0, 0.1908, 0.2499]], "relaxed_in": "r²SCAN+U (U = 1.7 eV on Mn and 1 eV on Cr)", "starting_structure": "a calculated one from the Alexandria database"}, "ground_state": {"method": "r²SCAN+U", "program": "dft", "energy_above_hull_meV_per_atom": 36, "magnetic_order": "antiferromagnetic"}, "notes_on_the_results": {"notes": ["Where the gap without exact exchange is narrow or closed, as it is here, HSE06's electronic permittivity can be far off.", "The remaining notes are on the crystal's structure and ground state.", "In rougher runs, whose k-points may differ, another magnetic order lies only 1.5 meV per Mn or Cr atom above the one that is given, and has a gap in r²SCAN+U that is about 0.3 eV wider."]}, "run_times": {"this_property": ["HSE06 single point (24 atoms, 36 k-points, spin-polarised): 3.7 min on 16 vCPUs (AMD EPYC).", "HSE06 DFPT permittivity and Born charges with their ground state (24 atoms, 36 k-points, further k-points of its own for the field's response, spin-polarised): 12 min on 32 vCPUs (Intel Xeon).", "Together these used 7.4 vCPU-hours."]}}